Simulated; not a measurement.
{"formula": "C3H5Cl3MnN2", "space_group": "C2/c", "property": "lattice thermal conductivity", "of": {"temperature_K": 600}, "method": {"name": "the phonons' Boltzmann equation with three-phonon, four-phonon and isotope scattering but none by spins, and wave-like tunnelling between branches, on forces from r²SCAN+rVV10", "program": "The DFT code, phono3py 4.13 and FourPhonon 1.3, with our own scripts for the force constants", "known_error": "In our tests near 300 K, some in PBEsol, crystals that were too anharmonic for this method or had imaginary modes came out at 0.3 to 4 times the measured value."}, "notes": ["An element's sites are numbered in the order in which the structure lists them.", "Wavevectors q are in the reciprocal axes of the conventional cell.", "The remaining notes are on the crystal's structure and ground state.", "Without a U, the gap in r²SCAN+rVV10 of a compound with moments on an open d shell can be several times too narrow.", "r²SCAN+rVV10 can choose the wrong magnetic order, or give one to a crystal that really has none."], "caution": "Some of these results are doubtful; see the notes after them.", "structure": {"cell": {"a": 22.297, "b": 3.705, "c": 20.699, "beta": 121.42}, "sites": [["Mn", "8f", 0.2063, 0.0356, 0.2965], ["C", "8f", 0.0155, 0.3941, 0.4281], ["C", "8f", 0.0835, 0.3112, 0.4858], ["C", "8f", 0.1271, 0.434, 0.461], ["N", "8f", 0.0193, 0.4424, 0.8728], ["N", "8f", 0.0866, 0.4186, 0.8928], ["H", "8f", 0.0201, 0.3345, 0.6781], ["H", "8f", 0.0353, 0.3485, 0.0787], ["H", "8f", 0.1005, 0.1796, 0.539], ["H", "8f", 0.0988, 0.3033, 0.8555], ["H", "8f", 0.1833, 0.4254, 0.4871], ["Cl", "8f", 0.0852, 0.0253, 0.2661], ["Cl", "8f", 0.1745, 0.4677, 0.6934], ["Cl", "8f", 0.2418, 0.4629, 0.8903]], "relaxed_in": "r²SCAN+rVV10", "starting_structure": "a measured one from the Crystallography Open Database"}, "values": {"conductivity_W_per_m_K": null}, "ground_state": {"method": "r²SCAN+rVV10", "program": "dft", "energy_above_hull_meV_per_atom": 192, "magnetic_order": "antiferromagnetic"}, "notes_on_the_results": {"notes": ["The conductivity isn't settled, since at 600 K the calculated widths of its phonons are on average 55.7% of their frequencies, counting none as over 100%, and we trust this perturbation theory only up to 8%. Without four-phonon scattering, whose calculated rates are unsure once they are so high, the mean width would be 8.5%. The fitted force constants give no imaginary phonon.", "Much of the heat would pass by tunnelling between modes, which this method overestimates in a crystal of weakly bound layers, chains or molecules. The solution itself came to 3.02 W/(m K), as a mean over directions. That and the figures below may be far off, and count as no values. In our tests, crystals that were too anharmonic mostly came out at 0.4 to 0.9 times their measured conductivities, but CuI at 4 times. The force constants were fitted to the forces in 36 randomly displaced supercells, with Born charges found by perturbation theory with PBEsol+U, on the crystal as relaxed in that, with a U of 3.9 eV on Mn.", "By direction, the solution came to 5.03 W/(m K) along a, 0.97 along b and 3.10 along c, and its principal values are 0.97, 2.91 and 5.18. The lowest lies along b. The lowest isn't settled, since much of it is tunnelling between modes, which this method overestimates across weakly bound layers or chains. The middle principal value, 2.91, may be too high, since 99% of it is tunnelling between modes, which this method overestimates across weakly bound chains or molecules.", "The forces are those of the antiferromagnetic state that was calculated, at 0 K. Its spins then have less symmetry than the crystal, so the fit averages the force constants over their domains, and misses the harmonic forces by 0.5%. Heat that the spins carry is left out, and so is their scattering of phonons. That scattering would lower the lattice's part, above all where the spins are disordered. In our test at 300 K, MnF₂, MnO and MnTe, and NiO and Fe₂O₃ with a U, came out at 0.7 to 1.4 times their measured conductivities, but Cr₂O₃ at 3.4 times.", "The heat capacity is 2.22 MJ/(m³ K). In displacements as large as classical thermal motion's, the cubic forces are 18% of the harmonic ones. The strongest bonds set that figure, which says little of a loosely held atom. Over all the modes, most of which carry little heat, the phonons' widths are on average 55.7% of their frequencies, and would be 8.5% without four-phonon scattering. Four-phonon collisions make 63% of the scattering of those that carry the heat.", "Half of the heat is carried by phonons below 59 cm⁻¹, and nine tenths below 255, in a spectrum that reaches 3283 and whose widest gap runs from 1593 to 3081. Half is carried by free paths of over 0.26 nm, in modes that hold 1.6% of the heat capacity. Half is carried by phonons that are faster than 1.5 km/s, and half by those that live longer than 0.20 ps. These medians follow whichever modes still carry the heat, so more scattering can raise them.", "By frequency, in steps of 50 cm⁻¹ from zero, the shares of the heat are 48, 11, 6, 9, 13 and 11%, with 1% above 300. By branch, counted from the lowest at each wavevector, the first 6 carry 19, 12, 9, 2, 5 and 2%, and the other 162 together 51%.", "These are the 8 modes with the largest shares of the heat on this mesh of 90 wavevectors, each with its number of equivalent wavevectors, its frequency, speed and lifetime, and their joint share: branch 2 at q = (1/3, 0, 0), ×2, 13 cm⁻¹, 2.3 km/s, 3.2 ps, 6.1%; branch 1 at q = (1/3, 0, −1/3), ×2, 10 cm⁻¹, 2.3 km/s, 2.0 ps, 4.0%; branch 1 at q = (0, 0, 1/3), ×2, 9 cm⁻¹, 1.8 km/s, 3.0 ps, 3.9%; branch 3 at q = (1/3, 0, 0), ×2, 20 cm⁻¹, 2.6 km/s, 1.5 ps, 3.6%; branch 70 at q = (1/3, 0, −1/3), ×2, 261 cm⁻¹, 4.6 km/s, 0.21 ps, 1.9%; branch 3 at q = (1/3, 0, −1/3), ×2, 21 cm⁻¹, 3.0 km/s, 0.61 ps, 1.9%; branch 1 at q = (1/3, 1/5, −1/3), ×4, 33 cm⁻¹, 1.7 km/s, 0.25 ps, 1.6%; branch 1 at q = (0, 1/5, 1/3), ×4, 34 cm⁻¹, 1.6 km/s, 0.28 ps, 1.5%. The modes nearest Γ also stand for the longer waves that the mesh misses, so their shares, and those of the lowest frequencies, depend on the mesh. The four-phonon rates are sampled at random, so the lifetime and share of a mode that is scattered mostly that way can be far off.", "It would be 5% higher without four-phonon scattering, the same with one isotope of each element, and the same by relaxation times. Tunnelling between modes gives 99% of it, or 3.0 W/(m K), which is left out of the shares of the heat above. In grains of 100 nm, whose walls scatter every phonon, it is 3.02 W/(m K), or 100% as much. That includes 3.0 W/(m K) of tunnelling, which was calculated again with the walls' scattering added to the modes' widths. Of the heat in those grains, tunnelling aside, half is carried below 62 cm⁻¹ and nine tenths below 255, and the lowest three branches carry 39%. Tunnelling isn't calculated again for the mean values without four-phonon scattering and with one isotope of each element, but is held at 3.0 W/(m K).", "By the fitted force constants, the lowest optical mode at Γ is 23 cm⁻¹, moving the atoms mostly along a, with 55% of its kinetic energy on Cl (19% on Cl1 and 19% on Cl2) and 28% on Mn; and the lowest mode of the waves that double the cell, at q = (0, 0, 1/2), is 12 cm⁻¹, with 47% of its kinetic energy on Cl (16% on Cl2 and 16% on Cl1), 25% on Mn, 14% on C and 12% on N. Under 40 cm⁻¹ the fit can be off by tens of cm⁻¹, and can hide a weak instability. A mode can be low because its atoms are heavy, so these shares needn't show which atom is held most loosely.", "At 600 K its phonons are strongly damped. Heat then also shifts their frequencies, which is left out, and can change the value by a third or more. The widths and the four-phonon share may be too high, and the conductivity too low, since the crystal has stiff bonds, with phonons up to 3283 cm⁻¹, and where such bonds swing, as in a molecular ion, this method can overstate four-phonon scattering. Hydrogen's zero-point motion is large, and its effect on the force constants is left out. In our test, r²SCAN gave LiH 1.5 times its measured conductivity, and NaH 3 times a pressed pellet's.", "In its harmonic spectrum, by frozen waves, a mode at Γ or on the zone's boundary is too soft, beside the calculation's noise, to be sure of its frequency or that it's real."]}, "run_times": {"this_property": ["Drawing of randomly displaced supercells: 34 s on 4 vCPUs (AMD EPYC).", "r²SCAN+rVV10 single point, 40 runs (spin-polarised): from 26 s (336 atoms, 1 k-point) to 3.0 min (560 atoms, 1 k-point) on 16 vCPUs, summing to 62 min.", "PBEsol+U single point (112 atoms, 6 k-points, spin-polarised): 25 s on 16 vCPUs (Intel Xeon).", "PBEsol+U relaxation, 2 runs (112 atoms, spin-polarised): 45 s (6 k-points, 9 steps) and 1.8 min (30 k-points, 2 steps) on 16 vCPUs (Intel Xeon).", "PBEsol+U single point with band energies, 3 runs (112 atoms, 30 k-points, spin-polarised): from 1.7 min (bands at 60 k-points) to 2.8 min (bands at 55 k-points) on 16 vCPUs, summing to 6.7 min.", "PBEsol+U DFPT permittivity and Born charges with their ground state (112 atoms, 6 k-points, further k-points of its own for the field's response, spin-polarised): 3.0 min on 16 vCPUs (Intel Xeon).", "phono3py and FourPhonon, phonon Boltzmann transport with three-phonon scattering and randomly sampled four-phonon processes, after a fit of force constants to given forces (56 atoms, 90 three-phonon q-points): 33 min on 32 vCPUs (Intel Xeon).", "Together these used 38 vCPU-hours."]}}